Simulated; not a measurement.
{"material": "amorphous SiO₂/largely crystalline HfO₂ with an oxide layer of 75% Y and 25% Ta", "family": "dipole layers between amorphous silica and largely crystalline hafnia", "design": {"dopant": "Y", "codopant": "Ta", "share": 25}, "added_cations_1e14_per_cm2": {"Ta": 1.81, "Y": 5.44}, "method": "Learned potentials made this structure. NEP89 quenched the two films, and PET-MAD relaxed them, and then, with every mass set to 25 u, melted the middle of the stack at 5000 K, held it at 3200 K for 4.5 ps, cooled it to 1400 K in 9 ps and then to 100 K, and relaxed it. r²SCAN at 500 eV (PAW, Γ point, dipole correction) then relaxed it for up to 12 steps, towards 0.12 eV/Å. Atoms tagged 0 stayed where the potentials put them, and those tagged 2 moved as one body. The undoped stacks' and crystalline oxides' values were calculated beforehand in the DFT code, with the same PAW files. A threshold shift is the vacuum step of a blank, which is the same stack with a layer of HfO₂, less this stack's.", "check_against_measurements": "This method missed its check: for six elements, differences between mean shifts were 0.32 V off, where 0.25 was allowed and predicting no change gives 0.44. That supports a large change's direction, and not its size. The other quantities are unchecked. Measured with Y alone, in other stacks: −0.14 V for 0.1 nm of its oxide, and −0.22 V for 0.7 nm (Zheng et al., IEEE Transactions on Electron Devices, 2022).", "limits": "There is no silicon channel, gate metal or fixed charge, and the layer was put at the interface by hand. The potentials have no explicit long-range electrostatics. PET-MAD's energies favour large dipoles more than r²SCAN's do, so it probably exaggerates differences between layers. The slab's free faces can set its gap. The melt's height is fixed by an assumed volume for each oxide, which the added thickness mostly repeats.", "note": "This is one small glass. Its step scatters from glass to glass by 0.6 to 1.2 V, depending on the layer, so only the mean of many is a prediction. A state's shares are as the DFT code divides it among the atoms, and another division would give other shares.", "zero_of_the_shifts": "The blank only adds HfO₂ to HfO₂, which should shift nothing, yet its vacuum step lies 0.26 ± 0.05 V from that of the stack with no layer, for an unknown cause. So the zero of these shifts is unsure by about that much, and those from the blank were mostly more negative than the measured ones. This layer's mean shift is negative from the blank and positive from the stack with no layer, so the calculation doesn't show which way it moves a threshold.", "threshold_shift_of_all_cells_V": {"mean": -0.205, "standard_error": 0.072, "cells": 128, "mean_from_the_stack_with_no_layer": 0.06}, "r2SCAN": {"vacuum_step_hafnia_less_silica_eV": -1.937, "slab_gap_eV": 3.152, "highest_filled_state_shares": {"O": 0.93, "Si": 0.07, "Hf": 0.0, "Y": 0.0, "Ta": 0.0}, "lowest_empty_state_shares": {"O": 0.41, "Si": 0.0, "Hf": 0.56, "Y": 0.01, "Ta": 0.02}, "threshold_shift_V": 0.076, "largest_force_left_eV_per_angstrom": 0.104, "dopants": {"Ta": {"effective_coordination_number": 4.9, "oxygen_bond_angstrom": 1.946, "share_of_its_oxygens_on_Si": 0.45, "share_of_its_oxygens_on_Hf": 0.36}, "Y": {"effective_coordination_number": 5.68, "oxygen_bond_angstrom": 2.293, "share_of_its_oxygens_on_Si": 0.24, "share_of_its_oxygens_on_Hf": 0.64}}, "Si_O_Si_bridges": 42, "oxygens_on_one_Si": 11, "O_O_bonds": 0}, "structure_from_the_learned_potentials": {"cell_angstrom": [10.5, 10.5, 29.0], "elements": "O O O O Si O Si O O O O O Si O O Si Si Si O Si Si O O O Si O Si O O Si O O O Si O O O O O Si Si O O Si O O O O O Si Si O O O O O O Si Si O Si O O O Si Si O O Si O O Si O Hf Hf O O O O O O O O O O O O Hf O O Hf Hf O O O Hf Hf O O Hf O Hf Hf O Hf Hf Hf Hf O O Hf O Hf O O O O O O O O O O Hf O O O O Hf Hf Hf Hf O O O O Hf O Hf O O Hf O O O O Y O O O Ta O Y Y O O O O Ta O O O O Y Y Y", "tags": "0100111100100001010001101111000100100000111011001000101111110001101011012121122222111221122212221112111211211122221211112111212221121222222121111111111111111111111111", "positions_angstrom": [[7.958, 3.794, 7.458], [6.362, 8.717, 9.857], [5.118, 6.359, 5.158], [9.864, 5.05, 5.907], [3.067, 9.317, 9.467], [0.22, 3.008, 8.932], [1.813, 3.561, 11.277], [2.218, 10.492, 14.452], [9.252, 0.925, 7.609], [0.346, 1.408, 5.476], [5.918, 5.15, 13.572], [6.62, 9.999, 7.472], [1.799, 3.466, 8.42], [5.679, 4.941, 7.247], [5.818, 0.955, 5.299], [0.683, 6.091, 11.351], [1.825, 1.175, 6.154], [6.81, 8.686, 11.417], [1.164, 7.209, 6.365], [4.845, 2.131, 5.85], [5.746, 4.946, 5.614], [7.332, 4.576, 11.463], [5.856, 9.67, 12.371], [1.703, 10.051, 6.159], [0.921, 0.533, 11.067], [4.823, 5.744, 11.172], [5.806, 4.116, 14.827], [9.128, 3.171, 17.441], [5.318, 7.782, 7.487], [0.31, 5.913, 6.939], [3.46, 8.271, 5.813], [1.466, 1.976, 11.65], [8.858, 8.914, 8.638], [5.643, 9.071, 8.421], [3.804, 8.1, 10.237], [2.117, 8.838, 8.238], [7.311, 4.863, 5.149], [4.976, 3.59, 5.098], [1.847, 2.175, 7.442], [2.095, 8.552, 6.64], [9.588, 7.663, 9.095], [8.332, 9.185, 11.642], [6.21, 3.558, 9.496], [9.296, 1.217, 5.98], [6.852, 4.456, 16.048], [2.627, 3.552, 9.8], [4.357, 10.012, 8.739], [9.771, 6.56, 7.964], [0.075, 10.417, 12.287], [6.4, 3.652, 7.931], [5.002, 7.804, 5.887], [8.697, 2.614, 5.404], [10.17, 7.067, 10.475], [8.28, 0.032, 5.43], [10.437, 0.617, 9.823], [6.504, 2.097, 11.697], [2.608, 4.007, 12.612], [9.679, 1.781, 8.99], [7.222, 3.129, 10.673], [0.462, 4.481, 11.122], [6.719, 10.214, 5.834], [3.318, 1.574, 5.576], [5.481, 2.404, 7.36], [8.072, 0.608, 13.336], [9.117, 9.959, 12.849], [8.514, 4.124, 5.961], [2.232, 10.168, 10.577], [6.064, 8.851, 5.21], [6.219, 5.64, 12.031], [6.773, 7.163, 12.014], [1.253, 4.799, 7.671], [3.6, 6.839, 11.222], [6.316, 2.433, 22.079], [7.996, 0.028, 17.904], [7.781, 2.431, 23.471], [8.575, 0.786, 16.125], [7.841, 1.251, 19.622], [1.063, 5.934, 22.082], [1.064, 9.438, 22.078], [1.066, 2.437, 22.088], [9.039, 9.447, 21.881], [3.827, 7.687, 23.838], [3.498, 7.559, 15.492], [8.798, 6.536, 15.526], [4.297, 1.291, 13.099], [6.634, 4.179, 23.901], [3.79, 9.448, 21.882], [2.304, 7.505, 17.05], [2.728, 4.528, 19.971], [3.826, 4.185, 23.848], [5.203, 7.682, 22.372], [7.786, 5.93, 23.47], [7.809, 3.799, 19.695], [1.389, 7.686, 23.891], [9.042, 2.434, 21.889], [5.197, 0.684, 22.371], [3.084, 2.452, 19.882], [9.324, 3.36, 14.849], [6.603, 1.83, 17.39], [10.448, 0.687, 22.373], [2.538, 0.484, 19.683], [1.225, 5.87, 19.642], [4.237, 9.624, 19.579], [6.639, 7.682, 23.897], [4.486, 5.917, 19.58], [2.976, 3.838, 17.047], [7.786, 9.435, 23.467], [4.862, 0.695, 16.835], [5.053, 0.925, 20.277], [0.866, 8.908, 17.074], [2.536, 5.934, 23.467], [6.313, 9.433, 22.082], [2.534, 2.435, 23.476], [9.073, 4.186, 23.845], [1.658, 2.683, 18.381], [1.382, 0.684, 23.9], [9.966, 0.721, 18.549], [4.181, 5.447, 17.676], [9.079, 5.85, 18.013], [5.207, 4.068, 20.284], [9.073, 0.683, 23.846], [4.96, 7.843, 20.241], [10.337, 4.29, 20.193], [6.238, 2.478, 19.42], [6.63, 0.684, 23.897], [1.469, 5.484, 17.684], [3.824, 0.687, 23.844], [1.385, 4.188, 23.902], [10.451, 7.687, 22.369], [9.446, 2.562, 19.327], [8.455, 5.749, 19.846], [10.45, 4.183, 22.377], [2.697, 7.259, 19.153], [9.04, 5.936, 21.885], [9.078, 7.688, 23.838], [3.793, 5.932, 21.885], [2.535, 9.438, 23.466], [3.791, 2.439, 21.89], [5.198, 4.18, 22.376], [3.507, 9.702, 17.615], [6.314, 5.93, 22.086], [9.838, 8.188, 15.788], [6.646, 6.243, 19.129], [4.37, 2.531, 18.342], [9.454, 9.057, 14.13], [8.341, 8.662, 17.194], [1.539, 0.484, 17.644], [1.715, 4.019, 15.472], [8.458, 2.364, 9.956], [10.249, 7.134, 20.188], [8.091, 2.583, 15.892], [3.499, 7.356, 12.751], [7.232, 6.545, 17.007], [3.792, 9.253, 13.985], [0.934, 6.823, 15.616], [0.714, 6.425, 12.898], [5.933, 9.99, 18.252], [5.465, 0.037, 15.09], [6.129, 0.988, 13.186], [4.264, 4.003, 15.258], [3.15, 1.747, 16.319], [6.474, 2.59, 14.516], [2.188, 6.25, 10.7], [10.24, 4.956, 16.21], [2.417, 5.848, 14.079], [2.537, 2.083, 14.103]]}, "structure_after_r2SCAN": {"cell_angstrom": [10.5, 10.5, 29.0], "elements": "O O O O Si O Si O O O O O Si O O Si Si Si O Si Si O O O Si O Si O O Si O O O Si O O O O O Si Si O O Si O O O O O Si Si O O O O O O Si Si O Si O O O Si Si O O Si O O Si O Hf Hf O O O O O O O O O O O O Hf O O Hf Hf O O O Hf Hf O O Hf O Hf Hf O Hf Hf Hf Hf O O Hf O Hf O O O O O O O O O O Hf O O O O Hf Hf Hf Hf O O O O Hf O Hf O O Hf O O O O Y O O O Ta O Y Y O O O O Ta O O O O Y Y Y", "tags": "0100111100100001010001101111000100100000111011001000101111110001101011012121122222111221122212221112111211211122221211112111212221121222222121111111111111111111111111", "positions_angstrom": [[7.958, 3.794, 7.458], [6.398, 8.67, 9.809], [5.118, 6.359, 5.158], [9.864, 5.05, 5.907], [3.095, 9.274, 9.445], [0.224, 3.01, 8.938], [1.897, 3.515, 11.231], [2.219, 10.416, 14.583], [9.252, 0.925, 7.609], [0.346, 1.408, 5.476], [5.968, 5.118, 13.466], [6.62, 9.999, 7.472], [1.799, 3.466, 8.42], [5.679, 4.941, 7.247], [5.818, 0.955, 5.299], [0.788, 6.052, 11.294], [1.825, 1.175, 6.154], [6.905, 8.607, 11.334], [1.164, 7.209, 6.365], [4.845, 2.131, 5.85], [5.746, 4.946, 5.614], [7.425, 4.482, 11.432], [5.934, 9.553, 12.287], [1.703, 10.051, 6.159], [0.993, 0.498, 11.009], [4.927, 5.692, 11.055], [5.941, 4.039, 14.688], [9.395, 3.037, 17.092], [5.318, 7.782, 7.487], [0.31, 5.913, 6.939], [3.46, 8.271, 5.813], [1.548, 1.931, 11.588], [8.858, 8.914, 8.638], [5.643, 9.071, 8.421], [3.87, 8.021, 10.095], [2.117, 8.838, 8.238], [7.311, 4.863, 5.149], [4.976, 3.59, 5.098], [1.847, 2.175, 7.442], [2.095, 8.552, 6.64], [9.619, 7.673, 9.091], [8.42, 9.125, 11.54], [6.238, 3.531, 9.491], [9.296, 1.217, 5.98], [7.061, 4.357, 15.836], [2.685, 3.518, 9.755], [4.357, 10.012, 8.739], [9.771, 6.56, 7.964], [0.122, 10.427, 12.224], [6.4, 3.652, 7.931], [5.002, 7.804, 5.887], [8.697, 2.614, 5.404], [10.28, 7.056, 10.437], [8.28, 0.032, 5.43], [10.561, 0.589, 9.731], [6.465, 2.019, 11.604], [2.751, 3.919, 12.536], [9.717, 1.753, 8.975], [7.254, 3.051, 10.638], [0.549, 4.437, 11.11], [6.719, 10.214, 5.834], [3.318, 1.574, 5.576], [5.481, 2.404, 7.36], [8.107, 0.553, 13.207], [9.176, 9.911, 12.751], [8.514, 4.124, 5.961], [2.289, 10.072, 10.612], [6.064, 8.851, 5.21], [6.314, 5.576, 11.929], [6.906, 7.08, 11.907], [1.253, 4.799, 7.671], [3.697, 6.775, 11.093], [6.657, 2.286, 21.761], [8.269, -0.104, 17.615], [8.122, 2.284, 23.153], [8.783, 0.679, 15.845], [8.161, 1.133, 19.313], [1.404, 5.786, 21.764], [1.404, 9.291, 21.76], [1.407, 2.289, 21.77], [9.38, 9.299, 21.563], [4.168, 7.54, 23.519], [3.725, 7.487, 15.273], [9.052, 6.417, 15.237], [4.279, 1.036, 13.014], [6.974, 4.032, 23.583], [4.131, 9.3, 21.564], [2.581, 7.402, 16.858], [3.088, 4.345, 19.563], [4.166, 4.038, 23.53], [5.544, 7.534, 22.054], [8.126, 5.783, 23.152], [8.166, 3.654, 19.357], [1.729, 7.539, 23.572], [9.382, 2.287, 21.571], [5.538, 0.536, 22.053], [3.304, 2.218, 19.625], [9.477, 3.257, 14.511], [6.835, 1.715, 17.138], [10.788, 0.539, 22.055], [2.818, 0.279, 19.37], [1.564, 5.746, 19.405], [4.519, 9.442, 19.287], [6.979, 7.534, 23.579], [4.841, 5.78, 19.287], [3.182, 3.769, 16.931], [8.126, 9.288, 23.149], [5.083, 0.604, 16.652], [5.346, 0.771, 19.973], [1.092, 8.726, 16.911], [2.876, 5.786, 23.149], [6.654, 9.286, 21.764], [2.875, 2.288, 23.158], [9.414, 4.038, 23.526], [1.778, 2.484, 18.22], [1.722, 0.536, 23.582], [10.222, 0.554, 18.168], [4.44, 5.421, 17.394], [9.375, 5.736, 17.704], [5.603, 3.976, 19.996], [9.413, 0.536, 23.528], [5.315, 7.695, 19.944], [10.665, 4.164, 19.894], [6.557, 2.356, 19.157], [6.971, 0.536, 23.578], [1.734, 5.356, 17.455], [4.164, 0.539, 23.526], [1.726, 4.04, 23.584], [10.791, 7.539, 22.051], [9.817, 2.427, 18.946], [8.776, 5.594, 19.527], [10.79, 4.036, 22.058], [3.014, 7.16, 18.949], [9.381, 5.789, 21.567], [9.418, 7.54, 23.52], [4.134, 5.784, 21.567], [2.875, 9.291, 23.148], [4.131, 2.291, 21.572], [5.538, 4.033, 22.058], [3.759, 9.527, 17.323], [6.655, 5.782, 21.767], [10.111, 8.043, 15.559], [6.959, 6.091, 18.817], [4.6, 2.43, 18.126], [9.549, 8.988, 13.993], [8.607, 8.521, 16.93], [1.779, 0.301, 17.25], [1.895, 3.833, 15.325], [8.493, 2.268, 9.959], [10.587, 7.009, 19.886], [8.282, 2.463, 15.584], [3.607, 7.334, 12.602], [7.496, 6.466, 16.715], [3.806, 9.228, 13.855], [1.213, 6.688, 15.43], [0.895, 6.374, 12.838], [6.181, 9.842, 17.985], [5.636, -0.074, 14.91], [6.153, 0.862, 13.065], [4.408, 3.956, 15.142], [3.393, 1.67, 16.141], [6.534, 2.503, 14.338], [2.283, 6.166, 10.602], [10.458, 4.82, 15.918], [2.67, 5.76, 13.947], [2.601, 2.016, 14.028]]}, "run_times": ["melt and quench of 2 cells with the learned potential PET-MAD, 64 runs (166 atoms): 3,038 to 5,411 s each on 4 vCPUs (AMD EPYC).", "r²SCAN relaxation, 128 runs (166 atoms): 117 to 782 s each on 16 vCPUs (AMD EPYC, Intel Xeon).", "HSE06 single point, 4 runs (166 atoms): 373 to 841 s each on 16 vCPUs (AMD EPYC, Intel Xeon)."]}